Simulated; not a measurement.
{"formula": "Ba2IrO6", "space_group": "P6_3mc", "property": "band gap", "method": {"name": "HSE06, without phonons or spin–orbit coupling", "program": "dft", "known_error": "In our tests HSE06 and r²SCAN disagreed on which magnets are half-metals, as on Co₂MnSi and Co₂FeSi, and we have no test of one spin's gap against measurement."}, "notes": ["HSE06 exaggerates a metal's splitting of the spins, and can make a half-metal of one that really has no such gap, or no moments.", "The calculation keeps the crystal's symmetry, so it could miss a gap that needs orbitals or charges to order, or atoms to pair.", "Spin–orbit coupling, which is left out, can open a gap in a partly filled 4d or 5d shell.", "An atomic sphere holds only a third to three quarters of a 4d or 5d ion's spin.", "The remaining notes are on the crystal's structure and ground state.", "Without a U, r²SCAN can turn an insulating oxide or halide with moments into a metal.", "The magnetic orders were compared without spin–orbit coupling, which is strong on Ir, and can change which is lowest.", "r²SCAN can give a metal moments that are too large, or that the real one lacks, and can choose the wrong order."], "caution": "The crystal's structure or ground state is in some doubt; see the notes after the results.", "values": {"band_gap_eV": 0.0, "gap_of_one_spin_eV": 1.62, "sizes_of_the_largest_moments_within_atomic_spheres_μB": {"Ir": 0.4}}, "structure": {"cell": {"a": 5.732, "c": 9.283}, "sites": [["Ba", "2a", 0, 0, 0], ["Ba", "2b", "1/3", "2/3", 0.2349], ["Ir", "2b", "1/3", "2/3", 0.8495], ["O", "6c", 0.1762, 0.8238, 0.7397], ["O", "6c", 0.4856, 0.5144, 0.9686]], "relaxed_in": "r²SCAN", "starting_structure": "a calculated one from the Alexandria database"}, "ground_state": {"method": "r²SCAN", "program": "dft", "energy_above_hull_meV_per_atom": 73, "band_gap_eV": 0.0, "band_gap_with_spin_orbit_eV": 0.0, "magnetic_order": "ferromagnetic"}, "notes_on_the_results": {"notes": ["It is a half-metal in HSE06: the minority spin has a gap of 1.62 eV, with the Fermi level about 1.1 eV above the gap's lower edge.", "In r²SCAN it is a half-metal too.", "The remaining notes are on the crystal's structure and ground state.", "The Ir ions lie on a symmetry axis and, by a rough count from the net moment, may have their d level partly filled. Uniform strains that split it led to no clearly lower state, but no run started from a Jahn–Teller distortion that alternates from ion to ion. So r²SCAN could have missed a gap that needs such a distortion, or an order of the orbitals or charges.", "Spin–orbit coupling takes the ground state's density of states at the Fermi level from 0.38 to 0.60 per eV per atom. So large a change may come from a sharp peak, and is then unreliable."]}, "run_times": {"this_property": ["HSE06 single point with band energies (18 atoms, 75 k-points, bands at 15 k-points, spin-polarised): 9.4 min on 16 vCPUs (AMD EPYC).", "HSE06 single point with band energies (18 atoms, 75 k-points, bands at 15 k-points, spin-polarised): 5.5 min on 32 vCPUs (AMD EPYC).", "PBEsol+U single point, 4 runs (18 atoms, 18 k-points, spin-polarised): 11 to 16 s each on 4 vCPUs (AMD EPYC), summing to 52 s.", "PBEsol+U search for the lowest filling of the orbitals (18 atoms, 18 k-points, spin-polarised, light settings): 79 s on 4 vCPUs (AMD EPYC).", "Together these used 5.6 vCPU-hours."]}}